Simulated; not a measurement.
{"formula": "CaLu2O4", "space_group": "Fd-3m", "property": "effective masses", "method": {"name": "r²SCAN without spin–orbit coupling or phonons, as the bare bands' conductivity masses, averaged over each edge's carriers at 300 K", "program": "The DFT code and BoltzTraP2 26.3.1", "known_error": "We have no test on bands as narrow as its holes', whose masses depend strongly on the functional, and whose real carriers often hop as small polarons, while in our tests the electrons' masses of 12 semiconductors were 8% off HSE06's."}, "notes": ["The distance to the next band is the least at one k-point, among the states within 0.1 eV of the edge.", "r²SCAN puts lutetium's filled 4f level too high, so it may form the valence top here or mix into it, where a real crystal's doesn't.", "The remaining notes are on the crystal's structure and ground state.", "The gap in r²SCAN is typically 20 to 30% too narrow, by our tests."], "caution": "Some of these results are doubtful; see the notes after them.", "structure": {"origin_choice": 2, "cell": {"a": 9.426}, "sites": [["Ca", "8a", 0.125, 0.125, 0.125], ["Lu", "16d", 0.5, 0.5, 0.5], ["O", "32e", 0.2638, 0.2638, 0.2638]], "relaxed_in": "r²SCAN", "starting_structure": "a calculated one from the Open Quantum Materials Database"}, "values": {"electron_mass_mₑ": 0.42, "electron_density_of_states_mass_mₑ": 0.42, "effective_density_of_conduction_states_at_300_K_per_cm3": 6.7e+18, "conduction_bottom_at": "Γ", "distance_to_the_next_conduction_band_eV": 0.43, "hole_mass_mₑ": 3.4, "hole_density_of_states_mass_mₑ": 19, "effective_density_of_valence_states_at_300_K_per_cm3": 2e+21, "valence_top_at": "X", "distance_to_the_next_valence_band_eV": 0.0}, "ground_state": {"method": "r²SCAN", "program": "dft", "energy_above_hull_meV_per_atom": 36, "magnetic_order": "none"}, "notes_on_the_results": {"notes": ["Two bands meet at the valence top.", "With spin–orbit coupling the valence top is at Γ, so the holes' masses may differ from these."]}, "run_times": {"this_property": ["r²SCAN single point with band energies, 3 runs (14 atoms, 4×4×4 k-mesh): from 8 s (bands at 1 k-point) to 14 s (bands at 38 k-points) on 4 vCPUs (AMD EPYC), summing to 31 s.", "r²SCAN single point with band energies, 4 runs (14 atoms, 4×4×4 k-mesh): from 9 s (bands at 248 k-points) to 20 s (bands at 320 k-points) on 16 vCPUs, summing to 57 s.", "BoltzTraP2, band interpolation and Boltzmann transport (14 atoms, 12 bands, 390 irreducible k-points): 19 s on 4 vCPUs (AMD EPYC).", "Together these used 19 vCPU-minutes."]}}